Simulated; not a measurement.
{"formula": "Mg2AuSn", "space_group": "P4/mmm", "property": "plasma frequency and Fermi velocity", "method": {"name": "r²SCAN", "program": "The DFT code and BoltzTraP2 26.3.1", "known_error": "In our tests on 28 metals, its plasma frequencies missed the measured ones by 13% in the median and were mostly too high, most of all in the magnets Fe and FeSn, at 1.7 and 2.6 times the measured."}, "notes": ["BoltzTraP2 interpolated the bands from 3915 irreducible k-points. The sums over the Fermi surface are at 300 K, without spin–orbit coupling. The plasma frequency is Drude's, unscreened. All electrons are taken to have one mean free path λ, which isn't calculated. Correlations that make electrons heavier are left out."], "values": {"plasma_frequency_eV": 9.03, "rms_fermi_velocity_1e5_m_per_s": 14.2, "resistivity_times_mean_free_path_1e-16_ohm_m2": 8.89, "lowest_plasma_frequency_eV": 7.97, "highest_plasma_frequency_eV": 9.51, "resistivity_times_mean_free_path_along_best_axis_1e-16_ohm_m2": 8.14, "resistivity_times_mean_free_path_along_worst_axis_1e-16_ohm_m2": 10.9}, "structure": {"cell": {"a": 3.274, "c": 7.695}, "sites": [["Mg", "2g", 0, 0, 0.2077], ["Au", "1c", 0.5, 0.5, 0], ["Sn", "1d", 0.5, 0.5, 0.5]], "relaxed_in": "r²SCAN", "starting_structure": "a calculated one from the Alexandria database"}, "ground_state": {"method": "r²SCAN", "program": "dft", "energy_above_hull_meV_per_atom": 86, "magnetic_order": "none"}, "notes_on_the_results": {"notes": ["The plasma frequency is 9.51 eV in the ab plane and 7.97 along c, with a root mean square of 9.03. On their own k-mesh, these sums have 0.32 states per eV and atom at the Fermi level.", "The resistivity times λ is 8.14 × 10⁻¹⁶ Ω m² in the ab plane and 10.9 along c, with a harmonic mean of 8.89."]}, "run_times": {"this_property": ["r²SCAN single point with band energies, 7 runs (4 atoms, 576 k-points): from 10 s (bands at 98 k-points) to 19 s (bands at 320 k-points) on 4 vCPUs (AMD EPYC), summing to 1.7 min.", "r²SCAN single point with band energies, 3 runs (4 atoms, 576 k-points): from 8 s (bands at 1,470 k-points) to 12 s (bands at 1,958 k-points) on 16 vCPUs (AMD EPYC), summing to 31 s.", "BoltzTraP2, band interpolation and Boltzmann transport, 4 runs (4 atoms, 4 bands): from 9 s (228 irreducible k-points) to 21 s (1,470 irreducible k-points) on 4 vCPUs (Intel Xeon), summing to 52 s.", "BoltzTraP2, band interpolation and Boltzmann transport (4 atoms, 4 bands, 3,915 irreducible k-points): 91 s on 32 vCPUs (AMD EPYC).", "Together these used 67 vCPU-minutes."]}}